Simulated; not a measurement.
{"formula": "Sr3P6O6N8", "space_group": "P-3", "property": "lattice thermal conductivity", "of": {"temperature_K": 300}, "method": {"name": "the phonons' Boltzmann equation with three-phonon, four-phonon and isotope scattering, and wave-like tunnelling between branches, on forces from r²SCAN", "program": "The DFT code, phono3py 4.13 and FourPhonon 1.3, with our own scripts for the force constants", "known_error": "In our test of r²SCAN near 300 K on 44 crystals that are bonded in three dimensions, it lay typically 13% above single crystals' measured values and 50% above polycrystals', and one in ten was off by a factor of 2."}, "notes": ["The conductivity is a mean over directions, for the perfect lattice as it is at 0 K, whether or not that survives to this temperature.", "The force constants were fitted to the forces in 62 randomly displaced supercells, with Born charges found by perturbation theory with r²SCAN.", "The strongest bonds set the cubic forces' share, which says little of a loosely held atom.", "The carriers' medians are weighted by the heat that each mode carries, and that of the free path needn't be the product of the other two. These medians follow whichever modes still carry the heat, so more scattering can raise them.", "Branches are counted from the lowest at each wavevector.", "The phonons' mesh has 343 wavevectors, and a listed mode's share of the heat is that of all its equivalent wavevectors together. The modes nearest Γ also stand for the longer waves that the mesh misses, so their shares, and those of the lowest frequencies, depend on the mesh.", "Tunnelling between branches is in the conductivity, and is left out of the shares of the heat and of the medians.", "The grains' walls are taken to scatter every phonon. The values by axis within one grain have the bulk crystal's tunnelling.", "An element's sites are numbered in the order in which the structure lists them.", "Wavevectors q are in the reciprocal axes of the conventional cell.", "The remaining notes are on the crystal's structure and ground state.", "The gap in r²SCAN is typically 20 to 30% too narrow, by our tests."], "structure": {"cell": {"a": 7.312, "c": 6.031}, "sites": [["Sr", "1a", 0, 0, 0], ["Sr", "2d", "1/3", "2/3", 0.1158], ["P", "6g", 0.176, 0.3982, 0.6104], ["O", "6g", 0.0739, 0.3641, 0.8387], ["N", "2d", "1/3", "2/3", 0.58], ["N", "6g", 0.0275, 0.3302, 0.3942]], "relaxed_in": "r²SCAN", "starting_structure": "a measured one from the Crystallography Open Database"}, "values": {"conductivity_W_per_m_K": 3.2, "conductivity_by_axis_W_per_m_K": {"a": 3.7, "b": 3.7, "c": 2.3}, "isotopically_pure_conductivity_W_per_m_K": 3.2, "conductivity_in_100_nm_grains_W_per_m_K": 2.5, "conductivity_by_axis_within_one_100_nm_grain_W_per_m_K": {"a": 3.1, "b": 3.1, "c": 1.5}, "frequency_below_which_heat_is_carried_in_100_nm_grains_cm-1": {"50%": 98, "90%": 538}, "percent_of_heat_by_the_lowest_three_branches_in_100_nm_grains": 45, "lattice_thermal_diffusivity_mm2_per_s": 1.5, "isochoric_heat_capacity_MJ_per_m3_K": 2.1, "heat_carriers": {"median_free_path_nm": 12, "median_speed_km_per_s": 2.7, "median_lifetime_ps": 5.2, "percent_of_heat_capacity_that_carries_half_the_heat": 1.2}, "frequency_below_which_heat_is_carried_cm-1": {"50%": 66, "90%": 521}, "percent_of_heat_by_frequency_cm-1": {"0 to 100": 61, "100 to 200": 12, "200 to 300": 6, "300 to 400": 6, "400 to 500": 4, "500 to 600": 6, "600 to 700": 2, "over 700": 3}, "percent_of_heat_by_branch": {"1": 19, "2": 18, "3": 20, "4": 2, "5": 1, "6": 2, "7 to 69": 38}, "modes_that_carry_the_most_heat": [{"branch": 3, "at": "q = (1/7, 0, 0)", "equivalent_wavevectors": 6, "frequency_cm-1": 54, "speed_km_per_s": 6.4, "lifetime_ps": 13, "percent_of_heat": 8.4}, {"branch": 3, "at": "q = (0, 0, 1/7)", "equivalent_wavevectors": 2, "frequency_cm-1": 49, "speed_km_per_s": 5.8, "lifetime_ps": 27, "percent_of_heat": 5.6}, {"branch": 2, "at": "q = (1/7, 0, 1/7)", "equivalent_wavevectors": 6, "frequency_cm-1": 43, "speed_km_per_s": 3.7, "lifetime_ps": 22, "percent_of_heat": 4.3}, {"branch": 2, "at": "q = (1/7, 0, 0)", "equivalent_wavevectors": 6, "frequency_cm-1": 32, "speed_km_per_s": 4.0, "lifetime_ps": 17, "percent_of_heat": 4.2}, {"branch": 1, "at": "q = (1/7, 0, 0)", "equivalent_wavevectors": 6, "frequency_cm-1": 24, "speed_km_per_s": 3.4, "lifetime_ps": 21, "percent_of_heat": 3.6}, {"branch": 1, "at": "q = (0, 1/7, 1/7)", "equivalent_wavevectors": 6, "frequency_cm-1": 44, "speed_km_per_s": 3.6, "lifetime_ps": 17, "percent_of_heat": 3.2}, {"branch": 3, "at": "q = (0, 1/7, 1/7)", "equivalent_wavevectors": 6, "frequency_cm-1": 60, "speed_km_per_s": 4.7, "lifetime_ps": 8.6, "percent_of_heat": 2.7}, {"branch": 3, "at": "q = (1/7, 0, 1/7)", "equivalent_wavevectors": 6, "frequency_cm-1": 69, "speed_km_per_s": 5.3, "lifetime_ps": 6.1, "percent_of_heat": 2.5}], "heat_capacity_weighted_anharmonic_linewidth_percent_of_frequency": 1.6, "cubic_forces_at_classical_thermal_displacements_percent_of_harmonic": 12, "four_phonon_percent_of_heat_carrying_phonons_scattering": 7, "tunnelling_percent_of_conductivity": 10}, "ground_state": {"method": "r²SCAN", "program": "dft", "energy_above_hull_meV_per_atom": 0, "magnetic_order": "none"}, "notes_on_the_results": {"notes": ["The conductivity would be 8% higher without four-phonon scattering, and unchanged in the relaxation-time approximation.", "Our own correction for the longest sound waves, which phono3py's mesh samples poorly, gives 14% of the conductivity.", "Tunnelling isn't calculated again for the mean values without four-phonon scattering, with one isotope of each element and in grains, but is held at 0.33 W/(m K).", "By the fitted force constants, the lowest optical mode at Γ is 77 cm⁻¹, moving the atoms mostly along c, with 85% of its kinetic energy on Sr (77% on Sr1); and the lowest mode of the waves that double the cell, at L, is 59 cm⁻¹, moving the atoms mostly perpendicular to c, with 59% of its kinetic energy on Sr (31% on Sr2 and 27% on Sr1), 15% on P, 13% on N (10% on N2) and 13% on O.", "A separate calculation of its harmonic spectrum, by frozen waves, found no imaginary mode at its own wavevectors."]}, "run_times": {"this_property": ["Drawing of randomly displaced supercells: 2 s on 4 vCPUs (AMD EPYC).", "r²SCAN single point, 50 runs: from 8 s (115 atoms, 2 k-points) to 26 s (115 atoms, 2×2×2 k-mesh) on 16 vCPUs (AMD EPYC), summing to 10 min.", "r²SCAN single point, 16 runs: from 14 s (69 atoms, 2 k-points) to 30 s (92 atoms, 2 k-points) on 4 vCPUs (AMD EPYC), summing to 6.0 min.", "r²SCAN DFPT permittivity and Born charges with their ground state (23 atoms, 4×4×4 k-mesh, further k-points of its own for the field's response): 27 s on 16 vCPUs (AMD EPYC).", "phono3py and FourPhonon, phonon Boltzmann transport with three-phonon scattering and randomly sampled four-phonon processes, after a fit of force constants to given forces (23 atoms, 343 three-phonon q-points): 5.1 min on 16 vCPUs (AMD EPYC).", "Together these used 4.6 vCPU-hours."]}}